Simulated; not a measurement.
{"formula": "Y3NiAu", "space_group": "C2/m", "property": "relaxed structure and formation energy", "method": {"name": "r²SCAN", "program": "our DFT code", "known_error": "On alloys and other crystals with few anions or none in our tests, it missed measured formation enthalpies by 0.05 eV per atom and volumes by 1.5% on average. Its competing phases and elements may have used any of our builds. Put on one zero, their energies agreed within 0.13 meV per atom in nine of ten, but about one magnetic run in fifty ended in another state."}, "notes": ["A learned potential took the relaxation's first steps, and DFT finished it. No distortion of lower symmetry was looked for, except any that an order of spins or orbitals brings, so the crystal may be unstable against one.", "The values with spin–orbit coupling rest on a further run, with no atom moved and the spins started along c. All the others leave it out. In our tests on six compounds, our DFT code and VASP differed by 0.01 eV per atom on average in the coupling's effect on the formation energy.", "The hull is built from a list of measured and predicted phases of these elements, in the same method. Most of those were relaxed by a learned potential and then loosely by DFT, which in a few left the potential's cell as it was.", "In our tests the cohesive energies of 22 transition metals missed by 0.4 eV per atom on average, and a compound carries its elements' errors in proportion.", "The states at the Fermi level are averaged over about 0.1 eV.", "A label such as Y1 counts that element's sites, in the structure's order.", "The formation energy is relative to hcp Y (ferromagnetic in r²SCAN, unlike the real metal; the moments lower that metal by about 40 meV per Y atom), ferromagnetic fcc Ni and fcc Au.", "Our list of phases has no other structure of this formula, so none was compared."], "caution": "Some of these results are doubtful; see the notes after them.", "values": {"formation_energy_eV_per_atom": -0.461, "energy_above_hull_meV_per_atom": 114, "cohesive_energy_eV_per_atom": 4.55, "band_gap_eV": 0.0, "states_at_fermi_level_per_eV_per_atom": 0.95, "unenhanced_sommerfeld_coefficient_mJ_per_K2_per_mol_of_atoms": 2.24, "density_g_per_cm3": 7.14, "volume_Å3_per_atom": 24.29, "magnetic_order": "ferromagnetic", "kind_of_order_is_decided_in_this_method": false, "net_moment_μB_per_formula_unit": 0.34, "formation_energy_with_spin_orbit_eV_per_atom": -0.475, "band_gap_with_spin_orbit_eV": 0.0, "states_at_fermi_level_with_spin_orbit_per_eV_per_atom": 0.94, "dimensions_of_bonding": 3, "is_polar": false, "nearest_neighbours_Å": {"Ni–Ni": 2.44, "Y–Ni": 2.69, "Au–Au": 2.86}, "neighbours": {"Y1": "2 Ni at 2.69 Å (97° apart), 2 Au at 2.99 Å and 9 Y at 3.38 to 3.71 Å", "Y2": "2 Ni at 2.90 Å, 4 Au (2 at 3.18 and 2 at 3.35 Å) and 6 Y at 3.48 to 3.75 Å", "Y3": "4 Ni (2 at 2.79 and 2 at 3.55 Å), 2 Au at 3.09 Å and 10 Y at 3.38 to 3.97 Å", "Ni": "1 Ni at 2.44 Å and 8 Y (6 at 2.69 to 2.90 and 2 at 3.55 Å)", "Au": "1 Au at 2.86 Å and 8 Y at 2.99 to 3.35 Å"}, "lowest_mixture_of_other_formulas": [{"formula": "Y2Au", "space_group": "Pnma", "share_of_atoms": 0.6, "formation_energy_eV_per_atom": -0.709, "structure_is_from": "the Materials Project"}, {"formula": "YNi", "space_group": "Pnma", "share_of_atoms": 0.4, "formation_energy_eV_per_atom": -0.374, "structure_is_from": "the Materials Project"}], "energy_above_that_mixture_meV_per_atom": 114}, "structure": {"cell": {"a": 10.052, "b": 6.466, "c": 8.316, "beta": 116.01}, "sites": [["Y", "4i", 0.0243, 0, 0.2265], ["Y", "4i", 0.2892, 0, 0.6709], ["Y", "4i", 0.3225, 0, 0.1382], ["Ni", "4g", 0, 0.3111, 0], ["Au", "4h", 0, 0.2786, 0.5]], "relaxed_in": "r²SCAN", "before_relaxation": {"source": "a calculated one from the Alexandria database", "space_group": "C2/m", "cell": {"a": 10.057, "b": 6.507, "c": 8.385, "beta": 116.16}, "sites": [["Y", "4i", 0.0224, 0, 0.2261], ["Y", "4i", 0.2906, 0, 0.6708], ["Y", "4i", 0.3207, 0, 0.1386], ["Ni", "4g", 0, 0.311, 0], ["Au", "4h", 0, 0.2775, 0.5]]}}, "notes_on_the_results": {"notes": ["The magnetic order is undecided, since a rougher run with opposed spins, which are slight within the atomic spheres, ended near or below parallel spins and wasn't followed up. DFT often gives a metal weak moments that the real one lacks, so this one's may not be real."]}, "run_times": {"relaxation_and_ground_state": ["The learned potential PET-OMat, first guess at the structure, which DFT may not use (10 atoms): 13 s on 4 vCPUs (Intel Xeon).", "Our DFT code, r²SCAN single point, 2 runs (10 atoms): 16 s (144 k-points, light settings) and 33 s (48 k-points, spin-polarised) on 4 vCPUs (AMD EPYC).", "Our DFT code, r²SCAN single point, 10 runs (10 atoms, spin-polarised): from 12 s to 57 s (both of those: 144 k-points, light settings) on 16 vCPUs (AMD EPYC), summing to 3.5 min.", "Our DFT code, r²SCAN relaxation (10 atoms, 189 k-points, spin-polarised, 6 steps): 58 s on 16 vCPUs (AMD EPYC).", "Our DFT code, r²SCAN single point with band energies (10 atoms, 405 k-points, bands at 268 k-points, spin-polarised): 57 s on 16 vCPUs (AMD EPYC).", "Our DFT code, r²SCAN single point with density of states (10 atoms, 75 k-points, 600-point k-mesh for the density of states, spin-polarised): 23 s on 16 vCPUs (AMD EPYC).", "Our DFT code, r²SCAN+SOC single point with density of states (10 atoms, 75 k-points, 600-point k-mesh for the density of states): 69 s on 16 vCPUs (AMD EPYC).", "Together these used 1.9 vCPU-hours."]}}